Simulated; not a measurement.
{"formula": "Ca4AgGa3", "space_group": "Pmm2", "property": "relaxed structure and formation energy", "method": {"name": "r²SCAN", "program": "dft", "known_error": "On alloys and other crystals with few anions or none in our tests, it missed measured formation enthalpies by 0.05 eV per atom and volumes by 1.5% on average. Its competing phases and elements may have used one too. Put on one zero, their energies agreed within 0.13 meV per atom in nine of ten, but about one magnetic run in fifty ended in another state."}, "notes": ["The hull is built from a list of measured and predicted phases of these elements, in the same method. Most of those were relaxed by a learned potential and then loosely by DFT, which in a few left the potential's cell as it was.", "In our tests the cohesive energies of 22 transition metals missed by 0.4 eV per atom on average, and a compound carries its elements' errors in proportion.", "The states at the Fermi level are averaged over about 0.1 eV.", "A label such as Ca1 counts that element's sites, in the structure's order.", "The formation energy is relative to fcc Ca, fcc Ag and α-Ga.", "Our list of phases has no other structure of this formula, so none was compared."], "values": {"formation_energy_eV_per_atom": -0.451, "energy_above_hull_meV_per_atom": 27, "cohesive_energy_eV_per_atom": 2.92, "band_gap_eV": 0.0, "states_at_fermi_level_per_eV_per_atom": 0.61, "unenhanced_sommerfeld_coefficient_mJ_per_K2_per_mol_of_atoms": 1.45, "density_g_per_cm3": 3.77, "volume_Å3_per_atom": 26.25, "magnetic_order": "none", "dimensions_of_bonding": 3, "is_polar": true, "nearest_neighbours_Å": {"Ag–Ga": 2.66, "Ga–Ga": 2.7, "Ca–Ga": 3.15, "Ca–Ag": 3.18}, "neighbours": {"Ca1": "6 Ga (4 at 3.15 and 2 at 3.18 Å), 1 Ag at 3.40 Å and 6 Ca (4 at 3.88 and 2 at 3.96 Å)", "Ca2": "7 Ga (4 at 3.15, 2 at 3.19 and 1 at 3.32 Å) and 6 Ca (4 at 3.86 and 2 at 3.96 Å)", "Ca3": "5 Ga (4 at 3.16 and 1 at 3.26 Å), 2 Ag at 3.18 Å and 4 Ca at 3.86 Å", "Ca4": "4 Ag at 3.18 Å, 3 Ga (2 at 3.21 and 1 at 3.29 Å) and 4 Ca at 3.88 Å", "Ag": "2 Ga at 2.66 Å (112° apart) and 7 Ca (6 at 3.18 and 1 at 3.40 Å)", "Ga1": "2 Ag at 2.66 Å (112° apart) and 7 Ca (4 at 3.16, 2 at 3.21 and 1 at 3.32 Å)", "Ga2 and Ga3": "2 Ga at 2.70 Å (110° apart) and 7 Ca at 3.15 to 3.29 Å"}, "lowest_mixture_of_other_formulas": [{"formula": "Ca8Ga7", "space_group": "P2_13", "share_of_atoms": 0.703, "formation_energy_eV_per_atom": -0.519, "structure_is_by_analogy": true}, {"formula": "CaAg", "space_group": "Cmcm", "share_of_atoms": 0.156, "formation_energy_eV_per_atom": -0.306, "structure_is_from": "the Materials Project"}, {"formula": "CaAgGa", "space_group": "Imm2", "share_of_atoms": 0.141, "formation_energy_eV_per_atom": -0.464, "structure_is_by_analogy": true}], "energy_above_that_mixture_meV_per_atom": 27}, "structure": {"cell": {"a": 4.14, "b": 4.415, "c": 11.49}, "sites": [["Ca", "1a", 0, 0, 0], ["Ca", "1b", 0, 0.5, 0.2856], ["Ca", "1c", 0.5, 0, 0.4943], ["Ca", "1d", 0.5, 0.5, 0.7882], ["Ag", "1a", 0, 0, 0.7041], ["Ga", "1b", 0, 0.5, 0.5744], ["Ga", "1c", 0.5, 0, 0.2104], ["Ga", "1d", 0.5, 0.5, 0.0747]], "relaxed_in": "r²SCAN", "before_relaxation": {"source": "a calculated one from the Alexandria database", "space_group": "Pmm2", "cell": {"a": 4.093, "b": 4.491, "c": 11.572}, "sites": [["Ca", "1a", 0, 0, 0], ["Ca", "1b", 0, 0.5, 0.2892], ["Ca", "1c", 0.5, 0, 0.4958], ["Ca", "1d", 0.5, 0.5, 0.791], ["Ag", "1a", 0, 0, 0.7083], ["Ga", "1b", 0, 0.5, 0.5748], ["Ga", "1c", 0.5, 0, 0.2118], ["Ga", "1d", 0.5, 0.5, 0.0764]]}}, "notes_on_the_results": {"notes": ["DFT reaches this structure both by itself and after a learned potential has taken the relaxation's first steps. No distortion of lower symmetry was looked for, except any that an order of spins or orbitals brings, so the crystal may be unstable against one.", "The relaxed crystal is itself among the listed phases, one from Alexandria.", "No moments survive from a start with parallel spins."]}, "run_times": {"relaxation_and_ground_state": ["The learned potential PET-MAD, first guess at the structure, which DFT may not use (8 atoms): 10 s on 4 vCPUs (Intel Xeon).", "r²SCAN single point, 5 runs (8 atoms): from 17 s (168 k-points, light settings) to 53 s (50 k-points, spin-polarised) on 4 vCPUs (AMD EPYC), summing to 3.0 min.", "r²SCAN relaxation (8 atoms, 196 k-points, 8 steps): 23 s on 16 vCPUs (AMD EPYC).", "r²SCAN relaxation (8 atoms, 72 k-points, 5 steps): 29 s on 4 vCPUs (AMD EPYC).", "r²SCAN single point with band energies (8 atoms, 240 k-points, bands at 207 k-points): 18 s on 16 vCPUs (AMD EPYC).", "Together these used 26 vCPU-minutes."]}}